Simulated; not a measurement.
{"formula": "MgZr(BO3)2", "space_group": "R-3", "property": "elastic stiffness", "method": {"name": "r²SCAN, from the stresses under strains of about 1% with the atoms relaxed, at 0 K", "program": "dft", "known_error": "In our tests of r²SCAN on semiconductors and insulators without moments, the bulk modulus was typically 6% from the measured one (167 crystals), and the shear modulus 4%, mostly too high (57)."}, "notes": ["The constants are the independent ones, in Voigt's notation, with x along a and y in the plane of a and b.", "The first three moduli are a polycrystal's, as Hill's means of Reuss's and Voigt's bounds, and they give the sound speeds and the Debye temperature. The hydrostatic bulk modulus is a single crystal's, in the limit of zero pressure. The minimum conductivity is Cahill's estimate of what vibrations alone would carry in the same solid fully disordered, at high temperature, and isn't the crystal's.", "An elastically stable crystal can still have unstable vibrations.", "The remaining notes are on the crystal's structure and ground state.", "The gap in r²SCAN is typically 20 to 30% too narrow, by our tests."], "structure": {"cell": {"a": 4.753, "c": 15.169}, "sites": [["Mg", "3a", 0, 0, 0], ["Zr", "3b", 0, 0, 0.5], ["B", "6c", 0, 0, 0.2515], ["O", "18f", 0.0021, 0.2908, 0.2502]], "relaxed_in": "r²SCAN", "starting_structure": "a calculated one, made by putting other elements into a structure from the Materials Project or the Crystallography Open Database and relaxing it with the learned potential PET-OMat"}, "values": {"bulk_modulus_GPa": 149, "shear_modulus_GPa": 82.3, "young_modulus_GPa": 209, "poisson_ratio": 0.27, "elastically_stable": true, "elastic_constants_GPa": {"C11": 319, "C12": 102, "C13": 84.9, "C33": 199, "C44": 71.1, "C14": 24.0, "C15": 13.9}, "density_g_per_cm3": 3.91, "hydrostatic_bulk_modulus_GPa": 145, "bulk_modulus_bounds_GPa": [145, 153], "shear_modulus_bounds_GPa": [76.9, 87.8], "universal_anisotropy_index": 0.77, "bulk_over_shear_modulus": 1.81, "young_moduli_along_x_y_z_GPa": [250, 250, 165], "linear_compressibilities_along_x_y_z_per_TPa": [1.65, 1.65, 3.61], "longitudinal_sound_speed_km_per_s": 8.13, "transverse_sound_speed_km_per_s": 4.59, "mean_sound_speed_km_per_s": 5.1, "debye_temperature_K": 708, "minimum_lattice_thermal_conductivity_W_per_m_K": 2.1}, "ground_state": {"method": "r²SCAN", "program": "dft", "energy_above_hull_meV_per_atom": 16, "magnetic_order": "none"}, "run_times": {"this_property": ["r²SCAN relaxation in a fixed cell for the elastic constants, 4 runs (10 atoms, 200 k-points, 4 steps): 14 to 40 s each on 4 vCPUs (Intel Xeon), summing to 92 s."]}}